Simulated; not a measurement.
{"formula": "CaMg2Cu2Sn2", "space_group": "R-3m", "property": "Bader charges", "method": {"name": "r²SCAN, with Bader's analysis of the density", "program": "our DFT code", "known_error": "In our tests on over 100 crystals, our DFT code's and VASP's mean charges of an element differed by 0.01 e in the median, and by about 0.3 e at most, in perchlorates, where our DFT code's match a calculation with all the electrons."}, "notes": ["A Bader charge is not an oxidation state: in a salt it's usually smaller, and in an alloy it also counts how the atoms share the space.", "Our own script averages the atoms' charges, and gives any maximum of the density on a bond between two like atoms of a non-metal or metalloid to those atoms.", "Electrons between the atoms, as in an electride, count as an atom's unless the density has a maximum there.", "The values leave out spin–orbit coupling."], "values": {"mean_charges_e": {"Ca": 1.41, "Mg": 1.52, "Cu": -0.7, "Sn": -1.52}, "mean_basin_volumes_Å3": {"Ca": 15.4, "Mg": 7.0, "Cu": 21.8, "Sn": 38.1}}, "structure": {"cell": {"a": 4.483, "c": 25.717}, "sites": [["Ca", "3a", 0, 0, 0], ["Mg", "6c", 0, 0, 0.1354], ["Cu", "6c", 0, 0, 0.4286], ["Sn", "6c", 0, 0, 0.2543]], "relaxed_in": "r²SCAN", "starting_structure": "a calculated one from the Alexandria database"}, "ground_state": {"method": "r²SCAN", "program": "our DFT code", "energy_above_hull_meV_per_atom": 58, "magnetic_order": "none"}, "run_times": {"this_property": ["Our DFT code, r²SCAN single point with Bader charges (7 atoms, 722 k-points): 23 s on 4 vCPUs (Intel Xeon)."]}}